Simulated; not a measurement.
{"formula": "CsBiGeO4", "space_group": "P2_1/m", "property": "refractive index and optical absorption", "method": {"name": "r²SCAN with spin–orbit coupling, by independent particles, with the shift that would give HSE06's gap without the coupling, and without excitons, local fields or phonons", "program": "dft", "known_error": "In our tests it missed 15 measured gaps of compounds of Tl, Pb or Bi by 0.4 eV on average, mostly too low, and eight refractive indices were 4% too high."}, "notes": ["Each transition is smeared by 0.1 eV, which limits how well an onset is placed.", "The remaining notes are on the crystal's structure and ground state.", "With spin–orbit coupling a gap in r²SCAN is usually too narrow, so it needn't be nearer the real one than the gap without."], "structure": {"cell": {"a": 6.384, "b": 5.88, "c": 7.933, "beta": 108.67}, "sites": [["Cs", "2e", 0.2112, 0.25, 0.4586], ["Bi", "2e", 0.2704, 0.25, 0.9737], ["Ge", "2e", 0.7661, 0.25, 0.8402], ["O", "2e", 0.9071, 0.25, 0.6877], ["O", "2e", 0.9754, 0.25, 0.0529], ["O", "4f", 0.4085, 0.5118, 0.1698]], "relaxed_in": "r²SCAN", "starting_structure": "a calculated one from the Alexandria database"}, "values": {"refractive_index_at_long_wavelengths": 1.85, "electronic_permittivity": 3.43, "refractive_index_at_589_nm": 1.9, "refractive_index_at_589_nm_by_polarisation": {"along c": 1.87, "along b": 1.89, "perpendicular to the bc plane": 1.94}, "birefringence_at_long_wavelengths": 0.063, "birefringence_at_589_nm": 0.075, "abbe_number": 25, "onset_of_direct_absorption_at_1_per_μm_eV": 4.34, "onset_above_band_gap_eV": 0.04, "onset_of_direct_absorption_at_10_per_μm_eV": 4.59, "direct_absorption_at_589_nm_per_μm": 0, "efficiency_of_an_ideal_solar_cell_0.5_μm_thick_by_direct_absorption_percent": 0.0}, "ground_state": {"method": "r²SCAN", "program": "dft", "energy_above_hull_meV_per_atom": 24, "magnetic_order": "none"}, "notes_on_the_results": {"notes": ["Every transition is moved up by 0.79 eV, which without the coupling would make the least direct gap 4.75 eV, as in HSE06. The coupling narrows r²SCAN's least direct gap by 0.41 eV, to 3.55 eV, which the shift makes 4.34 eV. It narrows r²SCAN's band gap by 0.41 eV, and the same change turns the 4.71 eV in HSE06 into 4.30 eV.", "The polarisations' onsets lie close together: their spread, from where one reaches 1 per μm to where all do, is 0.01 eV.", "Up to 11 eV, the mean ε₂, smoothed by 0.1 eV, has peaks of 2.4 at 5.0 eV, 3.2 at 6.3 eV and 3.1 at 7.4 eV.", "Without the coupling, by the same functional and shift, absorption would reach 1 per μm at 4.75 eV, which is 0.04 eV above its band gap of 4.71 eV; the spread between polarisations would be 0.25 eV; the index at 589 nm would be 1.87; the Abbe number would be 29.0; a film's efficiency would be 0.0%.", "The remaining notes are on the crystal's structure and ground state.", "Without spin–orbit coupling, a wide gap in r²SCAN of an oxide of Bi is typically within about 10% of the measured edge of absorption."]}, "run_times": {"this_property": ["r²SCAN single point (14 atoms, 36 k-points): 8 s on 4 vCPUs (Intel Xeon).", "HSE06 single point with band energies (14 atoms, 24 k-points, bands at 7 k-points): 13 s on 16 vCPUs (Intel Xeon).", "r²SCAN+SOC single point with band energies (14 atoms, 36 k-points, with a search for the band edges over many further k-points): 18 s on 16 vCPUs (Intel Xeon).", "r²SCAN+SOC single point with independent-particle optics (14 atoms, 48 k-points, 1,296-point k-mesh for the optics, 234 bands): 17 min on 16 vCPUs (Intel Xeon).", "r²SCAN single point with independent-particle optics (14 atoms, 48 k-points, 1,296-point k-mesh for the optics, 117 bands): 80 s on 16 vCPUs (Intel Xeon).", "r²SCAN single point with independent-particle optics (14 atoms, 60 k-points, 30-point k-mesh for the optics, 117 bands, k·p interpolation between the k-points): 44 s on 4 vCPUs (Intel Xeon).", "Together these used 5.0 vCPU-hours."]}}